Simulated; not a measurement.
{"formula": "LaCuZn", "space_group": "Pmma", "property": "Bader charges", "method": {"name": "r²SCAN, with Bader's analysis of the density", "program": "our DFT code", "known_error": "In our tests on over 100 crystals, our DFT code's and VASP's mean charges of an element differed by 0.01 e in the median, and by about 0.3 e at most, in perchlorates, where our DFT code's match a calculation with all the electrons."}, "notes": ["A Bader charge is not an oxidation state: in a salt it's usually smaller, and in an alloy it also counts how the atoms share the space.", "Our own script averages the atoms' charges, and gives any maximum of the density on a bond between two like atoms of a non-metal or metalloid to those atoms.", "Electrons between the atoms, as in an electride, count as an atom's unless the density has a maximum there."], "values": {"mean_charges_e": {"La": 1.37, "Cu": -0.77, "Zn": -0.6}, "mean_basin_volumes_Å3": {"La": 23.2, "Cu": 20.0, "Zn": 21.6}}, "structure": {"cell": {"a": 4.469, "b": 3.75, "c": 7.735}, "sites": [["La", "2e", 0.25, 0, 0.2336], ["Cu", "2f", 0.25, 0.5, 0.914], ["Zn", "2f", 0.25, 0.5, 0.5825]], "relaxed_in": "r²SCAN", "starting_structure": "a calculated one from the Alexandria database"}, "ground_state": {"method": "r²SCAN", "program": "our DFT code", "energy_above_hull_meV_per_atom": 15, "magnetic_order": "none"}, "notes_on_the_results": {"notes": ["The remaining notes are on the crystal's structure and ground state.", "Another structure of this formula, one from Alexandria in space group Pnma, lies 8 meV per atom below the crystal."]}, "run_times": {"this_property": ["Our DFT code, r²SCAN single point with Bader charges (6 atoms, 700 k-points): 30 s on 4 vCPUs (AMD EPYC)."]}}